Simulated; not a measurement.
{"material": "β-Al₀.₇₅In₀.₅Ga₀.₇₅O₃/β-Al₀.₂₅In₀.₂₅Ga₁.₅O₃ on β-Al₀.₂₅In₀.₂₅Ga₁.₅O₃(010)", "family": "junctions of β-Ga₂O₃'s alloys", "design": {"substrate": "beta-Al0.25In0.25Ga1.5O3", "face": "010", "first": "beta-Al0.75In0.5Ga0.75O3", "second": "beta-Al0.25In0.25Ga1.5O3"}, "junction": "β-Al₀.₇₅In₀.₅Ga₀.₇₅O₃/β-Al₀.₂₅In₀.₂₅Ga₁.₅O₃ on β-Al₀.₂₅In₀.₂₅Ga₁.₅O₃(010)", "structure": "β-gallia", "substrate": "β-Al₀.₂₅In₀.₂₅Ga₁.₅O₃", "face": "(010)", "method": {"program": "dft", "version": "0.2.0 for most permittivities and relaxations of superlattices", "settings": "PAW at 520 eV. Each layer is relaxed in r²SCAN as a strained bulk crystal. Its band edges are those of a dielectric-dependent hybrid, which is PBE0 with its share of exact exchange set once to the inverse of the layer's electronic permittivity in r²SCAN. r²SCAN adds the shifts from a finer k-mesh and from spin–orbit coupling. The potentials at the atoms of an r²SCAN superlattice line up the two layers, whose middles are held while the interfaces relax, and the barriers are the mean of its two interfaces'."}, "check_against_measurements": {"summary": "The barrier for electrons was compared with 10 measured junctions of β-(Al,Ga)₂O₃ on β-Ga₂O₃ (Bhuiyan et al., 2020, 2021 and 2023; Wakabayashi et al., 2018), each a valence offset from photoemission plus measured gaps, with up to 52% Al, which was rounded to eighths. Its mean error was 0.07 eV in a value and 0.12 eV in a change between two junctions, but nine of the ten come from one laboratory and are uncertain by 0.15 to 0.2 eV, and four are on (100), which isn't offered here since its calculated value depends by up to 0.2 eV on where the alloy's cell is cut. The barrier for holes, on which the type of alignment rests, failed its check, and the face's effect, alloys with In or more Al, other substrates and the gaps are unchecked.", "properties": {"barrier for electrons": {"bar": "met", "least_change_taken_as_resolved": "0.2 eV"}}, "failed": {"barrier for holes": "an error in a change of 0.133 eV, against a bar of 0.06 and 0.125 for predicting no change"}}, "warnings": "An alloy is one small ordered cell, the interfaces are undoped, and the atoms don't vibrate. Whether a layer could be grown, or would relax its strain, separate or take another structure, is untested.", "definitions": "The barrier for electrons is the second layer's conduction edge less the first's, and that for holes is the first's valence edge less the second's. Of the four methods, the last is the result, and the only one that the check against measurements speaks of. The substrate only sets the lattice in the plane. Strain is positive under tension, against a lattice that in an alloy is interpolated linearly between calculated ones.", "barriers_from_the_first_layer_into_the_second_eV": {"r²SCAN": {"electrons": -0.017, "holes": 0.083}, "HSE06": {"electrons": 0.03, "holes": 0.086}, "dielectric-dependent hybrid": {"electrons": -0.011, "holes": 0.0}, "that hybrid with spin–orbit coupling": {"electrons": -0.011, "holes": -0.0}}, "calculated_alignment": "between straddling and staggered, as one barrier is under 0.1 eV", "layers": [{"material": "β-Al₀.₇₅In₀.₅Ga₀.₇₅O₃", "is_an_ordered_model_of_an_alloy": true, "strains_along_the_cell_vectors_in_the_plane_percent": [-0.09, -0.56], "principal_strains_in_the_plane_percent": [-0.86, 0.04], "strain_along_the_growth_percent": 0.46, "mean_bonds_A": {"In–O": 2.136, "Al–O": 1.974, "Al–O in tetrahedra": 1.8, "Ga–O in tetrahedra": 1.839}, "electronic_permittivity_r2scan": 3.53, "share_of_exact_exchange": 0.283, "orbitals_of_the_edges_r2scan": {"valence": {"O 2p": 0.987, "Ga 3d": 0.006}, "conduction": {"O 2s": 0.273, "O 2p": 0.108, "In 5s": 0.228, "In 5p": 0.016, "Al 3s": 0.092, "Al 3p": 0.006, "Ga 4s": 0.271, "Ga 4p": 0.007}}, "gap_eV": {"r²SCAN": 2.841, "HSE06": 3.908, "dielectric-dependent hybrid": 4.954, "that hybrid with spin–orbit coupling": 4.956}, "structure_before_relaxing_A": {"symbols": ["O", "O", "O", "O", "O", "O", "O", "O", "O", "O", "O", "O", "In", "In", "Al", "Al", "Al", "Ga", "Ga", "Ga"], "cell": [[5.838, 0.0, 0.0], [-2.859369, 12.045265, 0.0], [0.0, 0.0, 3.091628]], "positions": [[0.170384, 1.987469, 0.0], [2.792123, 2.083831, 0.0], [0.082119, 5.974451, 0.0], [2.896512, 6.070814, 0.0], [0.186507, 9.961434, 0.0], [2.808247, 10.057796, 0.0], [4.326197, 0.048181, 1.545814], [1.616192, 3.938802, 1.545814], [4.237931, 4.035164, 1.545814], [-1.259301, 8.010101, 1.545814], [1.362438, 8.106463, 1.545814], [-1.347566, 11.997084, 1.545814], [3.032682, 4.09539, 0.0], [-0.054052, 7.949875, 0.0], [1.375633, 1.927242, 1.545814], [1.602998, 10.118023, 1.545814], [4.383867, 1.084074, 0.0], [-1.405236, 10.961191, 0.0], [0.024449, 4.938559, 1.545814], [2.954182, 7.106706, 1.545814]]}, "structure_after_relaxing_A": {"symbols": ["O", "O", "O", "O", "O", "O", "O", "O", "O", "O", "O", "O", "In", "In", "Al", "Al", "Al", "Ga", "Ga", "Ga"], "cell": [[5.838, 0.0, 0.0], [-2.859369, 12.045265, 0.0], [0.0, 0.0, 3.098237]], "positions": [[0.151843, 1.773251, 0.0], [2.757437, 1.861935, 0.0], [0.12256, 5.854799, -0.0], [2.881841, 6.18294, 0.0], [0.274277, 10.169046, -0.0], [2.765072, 10.248631, 0.0], [4.35158, 0.109125, 1.549118], [1.47682, 3.699574, 1.549118], [4.336537, 3.928923, 1.549118], [-1.351788, 8.135435, 1.549118], [1.500261, 8.329426, 1.549118], [-1.368668, 11.998214, 1.549118], [2.96774, 4.017345, 0.0], [0.024075, 8.005057, -0.0], [1.296459, 1.762513, 1.549118], [1.644449, 10.307824, 1.549118], [4.365222, 1.006783, 0.0], [-1.397991, 11.017855, -0.0], [0.033442, 4.851897, 1.549118], [2.955138, 7.192077, 1.549118]]}}, {"material": "β-Al₀.₂₅In₀.₂₅Ga₁.₅O₃", "is_an_ordered_model_of_an_alloy": true, "strains_along_the_cell_vectors_in_the_plane_percent": [0.0, 0.0], "principal_strains_in_the_plane_percent": [0.0, 0.0], "strain_along_the_growth_percent": -0.11, "mean_bonds_A": {"In–O": 2.138, "Ga–O": 2.009, "Al–O": 1.953, "Ga–O in tetrahedra": 1.846}, "electronic_permittivity_r2scan": 3.7, "share_of_exact_exchange": 0.27, "orbitals_of_the_edges_r2scan": {"valence": {"O 2p": 0.985, "Ga 3d": 0.011}, "conduction": {"O 2s": 0.303, "O 2p": 0.037, "In 5s": 0.122, "Ga 4s": 0.486, "Ga 4p": 0.013, "Al 3s": 0.038}}, "gap_eV": {"r²SCAN": 2.907, "HSE06": 4.023, "dielectric-dependent hybrid": 4.943, "that hybrid with spin–orbit coupling": 4.944}, "structure_before_relaxing_A": {"symbols": ["O", "O", "O", "O", "O", "O", "O", "O", "O", "O", "O", "O", "In", "Ga", "Ga", "Al", "Ga", "Ga", "Ga", "Ga"], "cell": [[5.838, 0.0, 0.0], [-2.859369, 12.045265, 0.0], [0.0, 0.0, 3.07]], "positions": [[0.170384, 1.987469, 0.0], [2.792123, 2.083831, 0.0], [0.082119, 5.974451, 0.0], [2.896512, 6.070814, 0.0], [0.186507, 9.961434, 0.0], [2.808247, 10.057796, 0.0], [4.326197, 0.048181, 1.535], [1.616192, 3.938802, 1.535], [4.237931, 4.035164, 1.535], [-1.259301, 8.010101, 1.535], [1.362438, 8.106463, 1.535], [-1.347566, 11.997084, 1.535], [3.032682, 4.09539, 0.0], [-0.054052, 7.949875, 0.0], [1.375633, 1.927242, 1.535], [1.602998, 10.118023, 1.535], [4.383867, 1.084074, 0.0], [-1.405236, 10.961191, 0.0], [0.024449, 4.938559, 1.535], [2.954182, 7.106706, 1.535]]}, "structure_after_relaxing_A": {"symbols": ["O", "O", "O", "O", "O", "O", "O", "O", "O", "O", "O", "O", "In", "Ga", "Ga", "Al", "Ga", "Ga", "Ga", "Ga"], "cell": [[5.838, 0.0, 0.0], [-2.859369, 12.045265, 0.0], [0.0, 0.0, 3.066602]], "positions": [[0.116045, 1.82715, 0.0], [2.734775, 1.92973, 0.0], [0.149248, 6.06958, 0.0], [2.947449, 6.262261, 0.0], [0.217657, 9.993503, 0.0], [2.738168, 10.078665, 0.0], [4.30809, -0.066874, 1.533301], [1.507021, 3.863717, 1.533301], [4.409213, 4.040103, 1.533301], [-1.200898, 8.090508, 1.533301], [1.393173, 8.232829, 1.533301], [-1.392263, 11.906532, 1.533301], [3.017743, 4.115413, 0.0], [0.001959, 8.01616, 0.0], [1.304704, 1.792245, 1.533301], [1.579164, 10.138457, 1.533301], [4.330613, 0.953373, 0.0], [-1.44043, 10.889695, 0.0], [0.070753, 5.041457, 1.533301], [2.994123, 7.278145, 1.533301]]}}], "superlattice": {"thicknesses_A": {"β-Al₀.₂₅In₀.₂₅Ga₁.₅O₃": 10.7, "β-Al₀.₇₅In₀.₅Ga₀.₇₅O₃": 10.8}, "atoms_held": [2, 5, 9, 12, 16, 19, 22, 25, 29, 32, 36, 39, 44, 47, 50, 53, 58, 61, 64, 67, 71, 74, 78, 81, 85, 88, 93, 96, 100, 103, 107, 110, 113, 116, 121, 124, 127, 130, 135, 138], "structure_before_relaxing_A": {"symbols": ["O", "O", "O", "O", "O", "O", "O", "O", "O", "O", "O", "O", "O", "O", "O", "O", "O", "O", "O", "O", "O", "O", "O", "O", "O", "O", "O", "O", "O", "O", "O", "O", "O", "O", "O", "O", "O", "O", "O", "O", "O", "O", "In", "In", "In", "In", "Ga", "Ga", "Ga", "Ga", "Ga", "Ga", "Al", "Al", "Al", "Al", "Ga", "Ga", "Ga", "Ga", "Ga", "Ga", "Ga", "Ga", "Ga", "Ga", "Ga", "Ga", "Ga", "Ga", "O", "O", "O", "O", "O", "O", "O", "O", "O", "O", "O", "O", "O", "O", "O", "O", "O", "O", "O", "O", "O", "O", "O", "O", "O", "O", "O", "O", "O", "O", "O", "O", "O", "O", "O", "O", "O", "O", "O", "O", "O", "O", "In", "In", "In", "In", "In", "In", "In", "Al", "Al", "Al", "Al", "Al", "Al", "Al", "Al", "Al", "Al", "Ga", "Ga", "Ga", "Ga", "Ga", "Ga", "Ga", "Ga", "Ga", "Ga", "Ga"], "cell": [[5.838, 0.0, 0.0], [-2.859369, 12.045265, 0.0], [0.0, 0.0, 21.576937]], "positions": [[0.116045, 1.82715, 0.0], [0.116045, 1.82715, 3.066602], [0.116045, 1.82715, 6.133204], [0.116045, 1.82715, 9.199806], [2.734775, 1.92973, 3.066602], [2.734775, 1.92973, 6.133204], [2.734775, 1.92973, 9.199806], [0.149248, 6.06958, 0.0], [0.149248, 6.06958, 3.066602], [0.149248, 6.06958, 6.133204], [0.149248, 6.06958, 9.199806], [2.947449, 6.262261, 3.066602], [2.947449, 6.262261, 6.133204], [2.947449, 6.262261, 9.199806], [0.217657, 9.993503, 0.0], [0.217657, 9.993503, 3.066602], [0.217657, 9.993503, 6.133204], [0.217657, 9.993503, 9.199806], [2.738168, 10.078665, 3.066602], [2.738168, 10.078665, 6.133204], [2.738168, 10.078665, 9.199806], [1.448721, 11.978391, 1.533301], [1.448721, 11.978391, 4.599903], [1.448721, 11.978391, 7.666505], [1.507021, 3.863717, 1.533301], [1.507021, 3.863717, 4.599903], [1.507021, 3.863717, 7.666505], [1.507021, 3.863717, 10.733107], [4.409213, 4.040103, 1.533301], [4.409213, 4.040103, 4.599903], [4.409213, 4.040103, 7.666505], [-1.200898, 8.090508, 1.533301], [-1.200898, 8.090508, 4.599903], [-1.200898, 8.090508, 7.666505], [-1.200898, 8.090508, 10.733107], [1.393173, 8.232829, 1.533301], [1.393173, 8.232829, 4.599903], [1.393173, 8.232829, 7.666505], [-1.392263, 11.906532, 1.533301], [-1.392263, 11.906532, 4.599903], [-1.392263, 11.906532, 7.666505], [-1.392263, 11.906532, 10.733107], [3.017743, 4.115413, 0.0], [3.017743, 4.115413, 3.066602], [3.017743, 4.115413, 6.133204], [3.017743, 4.115413, 9.199806], [0.001959, 8.01616, 3.066602], [0.001959, 8.01616, 6.133204], [0.001959, 8.01616, 9.199806], [1.304704, 1.792245, 1.533301], [1.304704, 1.792245, 4.599903], [1.304704, 1.792245, 7.666505], [1.579164, 10.138457, 1.533301], [1.579164, 10.138457, 4.599903], [1.579164, 10.138457, 7.666505], [1.579164, 10.138457, 10.733107], [4.330613, 0.953373, 0.0], [4.330613, 0.953373, 3.066602], [4.330613, 0.953373, 6.133204], [4.330613, 0.953373, 9.199806], [-1.44043, 10.889695, 3.066602], [-1.44043, 10.889695, 6.133204], [-1.44043, 10.889695, 9.199806], [0.070753, 5.041457, 1.533301], [0.070753, 5.041457, 4.599903], [0.070753, 5.041457, 7.666505], [2.994123, 7.278145, 1.533301], [2.994123, 7.278145, 4.599903], [2.994123, 7.278145, 7.666505], [2.994123, 7.278145, 10.733107], [0.151843, 1.773251, 12.282226], [0.151843, 1.773251, 15.380463], [0.151843, 1.773251, 18.4787], [2.757437, 1.861935, 12.282226], [2.757437, 1.861935, 15.380463], [2.757437, 1.861935, 18.4787], [2.757437, 1.861935, 0.0], [0.12256, 5.854799, 12.282226], [0.12256, 5.854799, 15.380463], [0.12256, 5.854799, 18.4787], [2.881841, 6.18294, 12.282226], [2.881841, 6.18294, 15.380463], [2.881841, 6.18294, 18.4787], [2.881841, 6.18294, 0.0], [0.274277, 10.169046, 12.282226], [0.274277, 10.169046, 15.380463], [0.274277, 10.169046, 18.4787], [2.765072, 10.248631, 12.282226], [2.765072, 10.248631, 15.380463], [2.765072, 10.248631, 18.4787], [2.765072, 10.248631, 0.0], [4.35158, 0.109125, 10.733107], [4.35158, 0.109125, 13.831344], [4.35158, 0.109125, 16.929581], [4.35158, 0.109125, 20.027818], [1.47682, 3.699574, 13.831344], [1.47682, 3.699574, 16.929581], [1.47682, 3.699574, 20.027818], [4.336537, 3.928923, 10.733107], [4.336537, 3.928923, 13.831344], [4.336537, 3.928923, 16.929581], [4.336537, 3.928923, 20.027818], [-1.351788, 8.135435, 13.831344], [-1.351788, 8.135435, 16.929581], [-1.351788, 8.135435, 20.027818], [1.500261, 8.329426, 10.733107], [1.500261, 8.329426, 13.831344], [1.500261, 8.329426, 16.929581], [1.500261, 8.329426, 20.027818], [-1.368668, 11.998214, 13.831344], [-1.368668, 11.998214, 16.929581], [-1.368668, 11.998214, 20.027818], [2.96774, 4.017345, 12.282226], [2.96774, 4.017345, 15.380463], [2.96774, 4.017345, 18.4787], [0.024075, 8.005057, 12.282226], [0.024075, 8.005057, 15.380463], [0.024075, 8.005057, 18.4787], [0.024075, 8.005057, 0.0], [1.296459, 1.762513, 10.733107], [1.296459, 1.762513, 13.831344], [1.296459, 1.762513, 16.929581], [1.296459, 1.762513, 20.027818], [1.644449, 10.307824, 13.831344], [1.644449, 10.307824, 16.929581], [1.644449, 10.307824, 20.027818], [4.365222, 1.006783, 12.282226], [4.365222, 1.006783, 15.380463], [4.365222, 1.006783, 18.4787], [-1.397991, 11.017855, 12.282226], [-1.397991, 11.017855, 15.380463], [-1.397991, 11.017855, 18.4787], [-1.397991, 11.017855, 0.0], [0.033442, 4.851897, 10.733107], [0.033442, 4.851897, 13.831344], [0.033442, 4.851897, 16.929581], [0.033442, 4.851897, 20.027818], [2.955138, 7.192077, 13.831344], [2.955138, 7.192077, 16.929581], [2.955138, 7.192077, 20.027818]]}, "structure_after_relaxing_A": {"symbols": ["O", "O", "O", "O", "O", "O", "O", "O", "O", "O", "O", "O", "O", "O", "O", "O", "O", "O", "O", "O", "O", "O", "O", "O", "O", "O", "O", "O", "O", "O", "O", "O", "O", "O", "O", "O", "O", "O", "O", "O", "O", "O", "In", "In", "In", "In", "Ga", "Ga", "Ga", "Ga", "Ga", "Ga", "Al", "Al", "Al", "Al", "Ga", "Ga", "Ga", "Ga", "Ga", "Ga", "Ga", "Ga", "Ga", "Ga", "Ga", "Ga", "Ga", "Ga", "O", "O", "O", "O", "O", "O", "O", "O", "O", "O", "O", "O", "O", "O", "O", "O", "O", "O", "O", "O", "O", "O", "O", "O", "O", "O", "O", "O", "O", "O", "O", "O", "O", "O", "O", "O", "O", "O", "O", "O", "O", "O", "In", "In", "In", "In", "In", "In", "In", "Al", "Al", "Al", "Al", "Al", "Al", "Al", "Al", "Al", "Al", "Ga", "Ga", "Ga", "Ga", "Ga", "Ga", "Ga", "Ga", "Ga", "Ga", "Ga"], "cell": [[5.838, 0.0, 0.0], [-2.859369, 12.045265, 0.0], [0.0, 0.0, 21.576937]], "positions": [[0.160434, 1.822266, -0.085889], [0.118505, 1.844143, 3.060789], [0.116045, 1.82715, 6.133204], [0.160414, 1.81706, 9.273316], [2.732652, 1.919236, 3.079118], [2.734775, 1.92973, 6.133204], [2.725827, 1.90792, 9.243924], [0.143781, 5.877946, -0.042269], [0.131474, 6.051926, 3.04412], [0.149248, 6.06958, 6.133204], [0.146137, 6.044022, 9.230875], [2.914847, 6.215505, 3.099259], [2.947449, 6.262261, 6.133204], [2.918045, 6.207407, 9.173669], [0.267695, 10.134511, -0.017055], [0.2267, 10.014083, 3.074729], [0.217657, 9.993503, 6.133204], [0.226322, 10.031416, 9.197931], [2.737728, 10.122868, 3.072679], [2.738168, 10.078665, 6.133204], [2.742714, 10.160799, 9.209067], [1.475945, 12.038414, 1.511205], [1.448721, 11.978391, 4.599903], [1.457503, 12.010689, 7.687142], [1.503181, 3.820947, 1.536818], [1.507021, 3.863717, 4.599903], [1.498859, 3.85492, 7.66577], [1.489251, 3.750969, 10.745121], [4.377448, 3.978679, 1.52209], [4.409213, 4.040103, 4.599903], [4.410957, 4.030969, 7.669039], [-1.278827, 8.121152, 1.68588], [-1.200898, 8.090508, 4.599903], [-1.198967, 8.075932, 7.648903], [-1.270826, 8.113635, 10.580487], [1.438817, 8.273378, 1.619274], [1.393173, 8.232829, 4.599903], [1.403758, 8.243882, 7.673927], [-1.381998, 11.928284, 1.543563], [-1.392263, 11.906532, 4.599903], [-1.386462, 11.916917, 7.656941], [-1.372013, 11.977465, 10.730434], [2.977193, 4.076488, -0.006802], [3.013371, 4.076982, 3.075086], [3.017743, 4.115413, 6.133204], [3.004294, 4.066205, 9.195113], [0.012602, 8.029823, 3.109287], [0.001959, 8.01616, 6.133204], [0.018529, 8.036731, 9.154228], [1.290441, 1.783854, 1.502949], [1.304704, 1.792245, 4.599903], [1.292763, 1.788363, 7.68687], [1.616698, 10.20638, 1.527459], [1.579164, 10.138457, 4.599903], [1.58766, 10.172604, 7.681108], [1.62062, 10.225412, 10.753793], [4.349111, 0.992626, -0.049602], [4.336644, 0.9639, 3.069967], [4.330613, 0.953373, 6.133204], [4.353912, 0.977699, 9.240744], [-1.430067, 10.898992, 3.066814], [-1.44043, 10.889695, 6.133204], [-1.422389, 10.937475, 9.212628], [0.04702, 4.956638, 1.551914], [0.070753, 5.041457, 4.599903], [0.06743, 5.04146, 7.673199], [2.974527, 7.239744, 1.583944], [2.994123, 7.278145, 4.599903], [2.995299, 7.265293, 7.667502], [2.978262, 7.236394, 10.690644], [0.155398, 1.766593, 12.296787], [0.151843, 1.773251, 15.380463], [0.153726, 1.780718, 18.463896], [2.766252, 1.874825, 12.259337], [2.757437, 1.861935, 15.380463], [2.757288, 1.864906, 18.483128], [2.717062, 1.906292, -0.056011], [0.156057, 5.865981, 12.308669], [0.12256, 5.854799, 15.380463], [0.121376, 5.855233, 18.469405], [2.928741, 6.233345, 12.253844], [2.881841, 6.18294, 15.380463], [2.889079, 6.195679, 18.486332], [2.929716, 6.24251, 0.021444], [0.266755, 10.135606, 12.287909], [0.274277, 10.169046, 15.380463], [0.274802, 10.152307, 18.4576], [2.775505, 10.176786, 12.287386], [2.765072, 10.248631, 15.380463], [2.776484, 10.214386, 18.462097], [2.765135, 10.168201, -0.016034], [4.338234, 0.017896, 10.816449], [4.351985, 0.094358, 13.838801], [4.35158, 0.109125, 16.929581], [4.349377, 0.042145, 19.946168], [1.485777, 3.697785, 13.828173], [1.47682, 3.699574, 16.929581], [1.491179, 3.722074, 20.006438], [4.372718, 3.989545, 10.741118], [4.337297, 3.926258, 13.830368], [4.336537, 3.928923, 16.929581], [4.335323, 3.936134, 20.019371], [-1.344395, 8.137022, 13.816608], [-1.351788, 8.135435, 16.929581], [-1.352982, 8.161969, 20.039053], [1.447144, 8.282534, 10.649996], [1.486467, 8.319286, 13.823105], [1.500261, 8.329426, 16.929581], [1.479927, 8.313663, 20.029648], [-1.366505, 11.99551, 13.824354], [-1.368668, 11.998214, 16.929581], [-1.374006, 11.9872, 20.02102], [2.980383, 4.058296, 12.274463], [2.96774, 4.017345, 15.380463], [2.969057, 4.036911, 18.472749], [0.003768, 7.98595, 12.236463], [0.024075, 8.005057, 15.380463], [0.016365, 7.994399, 18.481526], [-0.003447, 7.990486, 0.036193], [1.330269, 1.77325, 10.782005], [1.295041, 1.764409, 13.840643], [1.296459, 1.762513, 16.929581], [1.328929, 1.769428, 19.980975], [1.638255, 10.282085, 13.836318], [1.644449, 10.307824, 16.929581], [1.642362, 10.255222, 20.002313], [4.36697, 1.001075, 12.305095], [4.365222, 1.006783, 15.380463], [4.368819, 1.013779, 18.457315], [-1.405174, 10.996773, 12.284282], [-1.397991, 11.017855, 15.380463], [-1.395409, 10.999953, 18.470971], [-1.41115, 10.975826, -0.024651], [0.062578, 4.933881, 10.718089], [0.037521, 4.847893, 13.835572], [0.033442, 4.851897, 16.929581], [0.036515, 4.848184, 20.015258], [2.954163, 7.204296, 13.828356], [2.955138, 7.192077, 16.929581], [2.95575, 7.215036, 20.03067]]}}, "run_times": ["r²SCAN relaxation of a strained layer in the DFT code, 2 runs (20 atoms): 44 to 59 s each on 16 vCPUs (AMD EPYC).", "r²SCAN bands and permittivity of a strained layer in the DFT code, 2 runs (20 atoms): 86 to 121 s each on 16 vCPUs (AMD EPYC, Intel Xeon).", "r²SCAN, HSE06, dielectric-dependent hybrid and spin–orbit levels of a strained layer in the DFT code, 2 runs (20 atoms): 95 to 108 s each on 16 vCPUs (AMD EPYC).", "r²SCAN relaxation of the superlattice (140 atoms): 163 s on 16 vCPUs (Intel Xeon)."]}